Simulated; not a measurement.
{"reaction": "[Ru(C₂O₄)(H₂O)₄]⁺ + C₂O₄²⁻ ⇌ [Ru(C₂O₄)₂(H₂O)₂]⁻ + 2 H₂O", "what": "Binding of C₂O₄²⁻, to give Ru(III) with 2 × oxalate, at a net charge of −1", "ligand": {"name": "oxalate", "as_a_neutral_molecule": "C₂H₂O₄", "SMILES_without_its_movable_protons,_and_with_its_donors_numbered": "[O-:1]C(=[O:2])C([O-:3])=[O:4]"}, "about": "An equilibrium in water at 25 °C and infinite dilution, of the sort that decides what wet etches, cleans and polishes dissolve and keep in solution. A complex here has one central atom, and is given in its lowest form found, with whatever number of bound waters that has. Ions and ligands are crossed to fill series, so many of these species would really precipitate, polymerise or react further, or form too slowly to be seen, and none of that is considered.", "series": ["Binding of C₂O₄²⁻, to give M(III) with 2 × oxalate, at a net charge of −1", "Binding of L, with a charge of −2, to give Ru(III) with 2 × L, at a net charge of −1", "Binding of C₂O₄²⁻, to give Ru(III) with n × oxalate, at a net charge of +3 − 2n"], "method": {"solvent": "There are two models of the water, both inside a continuum. The fuller one gives each solute 12 explicit outer waters, beyond any that are bound to its centre. The other has no outer waters. The continuum has no hydrogen bonds, and hydrates small or highly charged ions too weakly, so without outer waters a reaction that neutralises charge is often too favourable by many powers of ten.", "structures": "The learned potential OrbMol-v2, with a cheap continuum and corrections from DFT, searched the number of bound waters, the donors, the protons' places, the shape and the conformation. The lowest forms were then relaxed in B3LYP-D4 by PySCF, in C-PCM water with SMD's radii, with def2-SVP on H to F, def2-TZVP on heavier atoms (less the main groups' f functions), and diffuse functions on N, chalcogens and halogens. They were ranked by their free energy in ωB97M-V, the main method, less 8 kJ/mol for each bound water, which is our estimate of its gain from outer waters. The lowest was given outer waters, as were any close second and any likely form with one or two more bound waters, which may last only among outer ones. The lowest of those was then taken, by that method and the potential's vibrations, or by DFT's own where those were in doubt. It's used in every method. The model with no outer waters uses the form from which that cluster was begun, which needn't be its own lowest. Except under its clusters, a species is described below as it is with no outer waters.", "outer_waters": "The learned potential searched about 250 arrangements of the outer waters on that form, and B3LYP-D4 relaxed the whole of the likeliest cluster in which the solute keeps its protons and ligands. Its vibrations are from one-sided differences of DFT's forces, less the potential's estimate of their anharmonic error. A solute X has the chemical potential of X(H₂O)₁₂, less that of (H₂O)₁₂ at a twelfth of the liquid's concentration. One minimum so stands for the liquid's many arrangements. Bound waters may come off as it relaxes, which leaves more than 12 outer ones, and those further ones are subtracted at water's own chemical potential. The solute's conformation isn't searched again among the waters, so it may keep an inner hydrogen bond that they would really open. A free ligand, or an ion with only water's ligands, usually has the mean of two or three independent searches. Any CCSD(T) value with outer waters is ωB97M-V's, plus what CCSD(T) changes in the reaction without them, in which each proton is for this counted as H₃O⁺ less H₂O. There is none if a species has another form among the waters.", "free_energies": "All methods share the terms for nuclear motion: a rigid rotor with B3LYP-D4's unscaled harmonic vibrations, from differences of its forces, with Grimme's free-rotor entropy for modes under about 100 cm⁻¹. Small imaginary wavenumbers, which waters' nearly free turns often give, count as real. The terms include the spin's multiplicity and the symmetry number, which for a complex and its clusters is that of its donors on the nearest ideal polyhedron, halved if it's chiral and its ligand isn't. A linear complex has the whole molecule's, if that is larger. Other forms, conformers and orbital degeneracy aren't counted. Solutes are at 1 mol/L, and water is the pure liquid.", "stand_ins": "So it searched again, with a closed-shell element standing in for the centre, for the forms and outer waters of [Ru(C₂O₄)₂(H₂O)₂]⁻. DFT relaxed both results with the real element, and the second was taken if it was clearly lower or a new form.", "energies": "Final energies are single points by PySCF, in the def2-TZVPD basis with density fitting, in SMD's continuum of water at 25 °C, with SMD18's radii for Br and I and at least 2 Å for each metal. Elements past Kr have def2's scalar-relativistic core potentials, and there is no other relativity, no spin–orbit coupling and no counterpoise correction. The second continuum is C-PCM, with 1.2 times the van der Waals radii (1.32 Å for H, and at least 2.4 Å for metals) and no surface tensions. The values in a vacuum are on the same structures. There most ions with two or more negative charges don't bind their last electrons, which only the basis holds in. Open shells are unrestricted. Several fillings of the centre's open shell were tried where its levels lie close.", "water": "With outer waters, a water molecule's chemical potential is the step from (H₂O)₁₂ to (H₂O)₁₃, by the means of about 16 searches of each. Without them, it's that of one molecule in the continuum, at 55.34 mol/L.", "properties": "Charges, spins and Wiberg's bond orders are of ωB97M-V's orbitals in SMD, in intrinsic atomic orbitals that are built on the free atoms' Hartree–Fock orbitals. The frontier levels are that calculation's too, where the lowest empty one is often a diffuse state, and the dipole is about the centre of mass.", "tests": "Of 464 species that were searched again with twice the starts, 13 came out over 14 kJ/mol lower with outer waters, which is 2.5 powers of ten in a constant, and 13 as much higher. The largest fall was 25 kJ/mol. Of 925 searches of outer waters on ions that had several, 1 ended over 25 kJ/mol above their middle one, or the lower of two. Such a stray is left out, but wouldn't be noticed in a complex with a ligand, which nearly always has only one. In 189 reactions with no outer waters, ωB97M-V/def2-QZVPPD was 2.9 kJ/mol from the main method on average (4.2% of their free energies' mean size). In 189 reactions with no outer waters, ωB97M-V by Psi4 was 0.9 kJ/mol from the main method on average (1.3% of their free energies' mean size).", "runs": "The runs below include those on rival forms, whose warnings needn't apply to the forms that are used."}, "results": [{"model": "with 12 outer waters", "equation": "[Ru(C₂O₄)(H₂O)₄]⁺ + C₂O₄²⁻ ⇌ [Ru(C₂O₄)₂(H₂O)₂]⁻ + 2 H₂O", "known_error": "Against 553 binding constants that were measured, or follow from measured constants, ωB97M-V's values with 12 outer waters were 2.5 powers of ten off on average (50% of their mean size), with a mean error of +1.8. The other methods' average misses were: PBE0-D3(BJ) 3.3, r²SCAN-D4 2.9, CCSD(T) 2.5 (on 131). Between like-charged cases that differ only in the ion or the ligand, the 2741 changes were off by 67% of their measured mean size, and 92% of the 1754 of a power of ten or more had the right sign. Within one oxidation state, the 2708 changes were off by 67% of their measured mean size, and 92% of the 1736 of a power of ten or more had the right sign. The check of ωB97M-V, whose marks were 2 powers of ten, 50% and 85%, was missed. For the 172 with a ligand that we class, like this one, as binding by two donors, the mean error was +2.3, with a standard deviation of 1.8. For the 7 with this case's charges, the mean error was +0.3, with a standard deviation of 2.8. For the 9 with this ligand, the mean error was +1.9, with a standard deviation of 1.5. Too few have this ion to give an error for those.", "scatter": "Independent searches of one solute's outer waters scatter by about 6 kJ/mol, which here is a standard deviation of about 1.5 in the value.", "log₁₀ K of binding": {"ωB97M-V": 6.7, "PBE0-D3(BJ)": 6.6, "r²SCAN-D4": 7.2}, "agreement": "The 3 methods agree in sign, and span 0.6, or 9% of ωB97M-V's value. They share the structures and the model of the water, whose errors aren't in that spread."}, {"model": "with no outer waters", "equation": "[Ru(C₂O₄)(H₂O)₄]⁺ + C₂O₄²⁻ ⇌ [Ru(C₂O₄)₂(H₂O)₂]⁻ + 2 H₂O", "known_error": "Against 553 binding constants that were measured, or follow from measured constants, ωB97M-V's values with no outer waters were 9.3 powers of ten off on average (185% of their mean size), with a mean error of +9.3. The other methods' average misses were: PBE0-D3(BJ) 10.0, r²SCAN-D4 10.1, LC-ωPBE-D3(BJ) 10.4, CCSD(T) 9.1 (on 188). Between like-charged cases that differ only in the ion or the ligand, the 2741 changes were off by 121% of their measured mean size, and 93% of the 1754 of a power of ten or more had the right sign. Within one oxidation state, the 2708 changes were off by 120% of their measured mean size, and 93% of the 1736 of a power of ten or more had the right sign. The check of ωB97M-V, whose marks were 2 powers of ten, 50% and 85%, was missed. For the 172 with a ligand that we class, like this one, as binding by two donors, the mean error was +9.8, with a standard deviation of 4.6. For the 7 with this case's charges, the mean error was +9.1, with a standard deviation of 3.3. For the 9 with this ligand, the mean error was +8.8, with a standard deviation of 1.9. Too few have this ion to give an error for those.", "log₁₀ K of binding": {"ωB97M-V": 20.0, "PBE0-D3(BJ)": 20.4, "r²SCAN-D4": 21.7, "LC-ωPBE-D3(BJ)": 20.1}, "agreement": "The 4 methods agree in sign, and span 1.7, or 8% of ωB97M-V's value. They share the structures and the model of the water, whose errors aren't in that spread.", "in_another_continuum": {"ωB97M-V in C-PCM": 29.7}}], "free_energy's_parts_kJ_per_mol": {"ωB97M-V energy in a vacuum": -1103.8, "ωB97M-V SMD solvation": 1006.7, "B3LYP-D4 nuclear motion, with spin and symmetry": -17.0, "total with no outer waters": -114.1, "ωB97M-V change to the model with outer waters": 75.6, "total with 12 outer waters": -38.5}, "second_search": {"about": "The species were searched again, with twice the starts and other random numbers, and their outer waters once more. The record's other values are the first search's.", "equation": "[Ru(C₂O₄)(H₂O)₄]⁺ + C₂O₄²⁻ ⇌ [Ru(C₂O₄)₂(H₂O)₂]⁻ + 2 H₂O", "ωB97M-V's log₁₀ K of binding": {"with 12 outer waters": 6.6, "with no outer waters": 19.6}, "ωB97M-V_free_energy_above_the_first_search's_form_with_no_outer_waters_kJ_per_mol": {"[Ru(C₂O₄)(H₂O)₄]⁺": -1.4, "C₂O₄²⁻": -0.3, "[Ru(C₂O₄)₂(H₂O)₂]⁻": 0.7}}, "species": [{"species": "[Ru(C₂O₄)(H₂O)₄]⁺", "spin": "doublet", "spins_tried": ["doublet"], "ωB97M-V_⟨S²⟩": 0.754, "coordination_number": 6, "shape": "octahedral", "opposite_each_other": ["H₂O and H₂O", "H₂O and carboxyl O of C₂O₄", "H₂O and carboxyl O of C₂O₄"], "bonds_to_the_centre": [{"donor": "carboxyl O of C₂O₄", "B3LYP-D4_lengths_Å": [2.002, 2.013], "ωB97M-V_bond_orders": [0.49, 0.47]}, {"donor": "H₂O", "B3LYP-D4_lengths_Å": [2.041, 2.043, 2.103, 2.109], "ωB97M-V_bond_orders": [0.39, 0.38, 0.31, 0.3]}], "ωB97M-V_charges_e": {"Ru": 1.41, "C₂O₄": -1.31, "H₂O, on average": 0.23}, "ωB97M-V_spin_on_the_centre": 0.94, "most_positive_proton": {"on": "O", "ωB97M-V_charge_e": 0.454, "B3LYP-D4_bond_length_Å": 0.974}, "ωB97M-V_levels_eV": {"highest filled": -9.705, "lowest empty": -1.227}, "ωB97M-V_dipole_D": 25.93, "ωB97M-V_SMD_solvation_energy_kJ_per_mol": -541.6, "B3LYP-D4_zero_point_energy_kJ_per_mol": 340.9, "symmetry_number": 2, "searched": {"relaxations by the learned potential": 880, "constitutions ranked by DFT": 56, "forms that DFT began to relax": 24}, "other_forms": [{"form": "[Ru(C₂HO₄)(OH)(H₂O)₄]⁺", "spin": "doublet", "shape": "octahedral", "donors": {"carboxyl O of C₂HO₄": 1, "OH": 1, "H₂O": 4}, "the_ligands'_movable_protons_are_on": {"carboxyl O": 1}, "free_energy_above_it_with_no_outer_waters_kJ_per_mol": {"ωB97M-V": 28.1, "PBE0-D3(BJ)": 26.9, "r²SCAN-D4": 21.7, "LC-ωPBE-D3(BJ)": 33.1}}], "its_clusters_with_outer_waters": [{"hydrogen_bonds_given_to_the_outer_waters": 8, "hydrogen_bonds_taken_from_them": 4, "ωB97M-V_charge_on_them_e": 0.54, "B3LYP-D4_bonds_to_the_centre_Å": {"carboxyl O of C₂O₄": [2.0, 2.066], "H₂O": [2.016, 2.039, 2.059, 2.12]}, "ωB97M-V_chemical_potential_less_that_with_no_outer_waters_kJ_per_mol": -66.1}]}, {"species": "C₂O₄²⁻", "spin": "singlet", "ωB97M-V_most_negative_donor's_charge_e": -0.78, "ωB97M-V_levels_eV": {"highest filled": -8.676, "lowest empty": 1.176}, "ωB97M-V_dipole_D": 0.0, "ωB97M-V_SMD_solvation_energy_kJ_per_mol": -932.7, "B3LYP-D4_zero_point_energy_kJ_per_mol": 61.3, "symmetry_number": 4, "searched": {"relaxations by the learned potential": 176, "constitutions ranked by DFT": 1, "forms that DFT began to relax": 2}, "its_clusters_with_outer_waters": [{"hydrogen_bonds_given_to_the_outer_waters": 0, "hydrogen_bonds_taken_from_them": 8, "ωB97M-V_charge_on_them_e": -0.58, "ωB97M-V_chemical_potential_less_that_with_no_outer_waters_kJ_per_mol": -24.8}, {"hydrogen_bonds_given_to_the_outer_waters": 0, "hydrogen_bonds_taken_from_them": 8, "ωB97M-V_charge_on_them_e": -0.53, "ωB97M-V_chemical_potential_less_that_with_no_outer_waters_kJ_per_mol": -19.6}, {"hydrogen_bonds_given_to_the_outer_waters": 0, "hydrogen_bonds_taken_from_them": 8, "ωB97M-V_charge_on_them_e": -0.59, "ωB97M-V_chemical_potential_less_that_with_no_outer_waters_kJ_per_mol": -25.5}]}, {"species": "[Ru(C₂O₄)₂(H₂O)₂]⁻", "spin": "doublet", "spins_tried": ["doublet", "quartet"], "ωB97M-V_⟨S²⟩": 0.753, "coordination_number": 6, "shape": "octahedral", "opposite_each_other": ["H₂O and carboxyl O of C₂O₄", "H₂O and carboxyl O of C₂O₄", "carboxyl O of C₂O₄ and carboxyl O of C₂O₄"], "bonds_to_the_centre": [{"donor": "carboxyl O of C₂O₄", "B3LYP-D4_lengths_Å": [2.011, 2.011, 2.049, 2.049], "ωB97M-V_bond_orders": [0.47, 0.47, 0.4, 0.4]}, {"donor": "H₂O", "B3LYP-D4_lengths_Å": [2.095, 2.096], "ωB97M-V_bond_orders": [0.31, 0.31]}], "ωB97M-V_charges_e": {"Ru": 1.36, "C₂O₄, on average": -1.38, "H₂O, on average": 0.2}, "ωB97M-V_spin_on_the_centre": 0.94, "most_positive_proton": {"on": "O", "ωB97M-V_charge_e": 0.447, "B3LYP-D4_bond_length_Å": 0.973}, "ωB97M-V_levels_eV": {"highest filled": -9.119, "lowest empty": -0.788}, "ωB97M-V_dipole_D": 22.13, "ωB97M-V_SMD_solvation_energy_kJ_per_mol": -405.9, "B3LYP-D4_zero_point_energy_kJ_per_mol": 273.7, "symmetry_number": 1.0, "searched": {"relaxations by the learned potential": 4312, "constitutions ranked by DFT": 353, "forms that DFT began to relax": 67}, "B3LYP-D4_harmonic_wavenumbers_cm⁻¹": "45 53 64 80 83 115 142 155 164 205 211 220 243 277 333 344 345 360 362 397 406 475 476 498 521 536 554 595 597 744 754 800 802 849 850 904 910 1271 1276 1381 1399 1591 1594 1684 1687 1697 1721 3707 3710 3786 3790", "B3LYP-D4_atoms_Å": "Ru 0.000 0.000 0.000; O 0.647 -1.868 -0.540; C 0.928 -2.649 0.447; O 1.300 -3.815 0.345; C 0.770 -1.990 1.852; O 0.302 -0.781 1.829; O 1.070 -2.600 2.872; O -1.944 -0.466 0.225; C -2.718 0.512 0.580; O -3.933 0.426 0.706; C -1.976 1.856 0.857; O -0.708 1.822 0.616; O -2.595 2.836 1.262; O 2.010 0.580 -0.120; O -0.361 0.678 -1.949; H 0.398 0.679 -2.557; H 2.643 -0.133 -0.316; H 2.212 1.308 -0.733; H -0.775 1.557 -2.016", "its_clusters_with_outer_waters": [{"hydrogen_bonds_given_to_the_outer_waters": 4, "hydrogen_bonds_taken_from_them": 8, "ωB97M-V_charge_on_them_e": 0.0, "B3LYP-D4_bonds_to_the_centre_Å": {"carboxyl O of C₂O₄": [2.021, 2.029, 2.054, 2.071], "H₂O": [2.049, 2.049]}, "ωB97M-V_chemical_potential_less_that_with_no_outer_waters_kJ_per_mol": -31.9}], "the_first_cluster's_B3LYP-D4_atoms_Å": "Ru 0.000 0.000 0.000; O 0.536 -1.751 -0.931; C 0.929 -2.685 -0.142; O 1.237 -3.823 -0.497; C 0.991 -2.271 1.362; O 0.565 -1.071 1.618; O 1.413 -3.052 2.205; O -1.904 -0.553 0.433; C -2.613 0.341 1.035; O -3.779 0.174 1.395; C -1.891 1.695 1.295; O -0.648 1.706 0.981; O -2.518 2.651 1.758; O 1.916 0.672 -0.275; O -0.637 0.865 -1.745; H -0.114 0.528 -2.521; H 2.442 0.398 -1.088; H 1.947 1.665 -0.192; H -0.778 1.865 -1.811; O -1.050 3.424 -2.008; H -0.272 3.851 -2.399; H -1.238 3.938 -1.179; O -2.772 -3.661 -1.669; H -2.615 -3.585 -0.698; H -2.779 -2.733 -1.997; O 3.280 -0.009 -2.430; H 3.737 0.758 -2.809; H 2.530 -0.197 -3.040; O 1.537 3.270 0.229; H 0.661 3.007 0.581; H 1.335 3.783 -0.568; O -4.836 -2.386 1.823; H -5.513 -2.579 1.156; H -4.527 -1.476 1.611; O -2.302 -3.282 1.041; H -2.008 -2.364 0.877; H -3.219 -3.147 1.373; O -1.580 4.829 0.280; H -1.922 4.159 0.914; H -2.307 5.459 0.163; O -0.411 -4.381 -2.851; H 0.270 -4.192 -2.174; H -1.267 -4.197 -2.384; O -0.867 -2.389 -4.670; H -1.037 -2.744 -5.555; H -0.640 -3.166 -4.093; O -2.641 -1.129 -2.869; H -2.058 -1.473 -3.580; H -2.098 -0.473 -2.397; O 0.827 -0.652 -3.419; H 0.315 -1.138 -4.103; H 0.795 -1.259 -2.646; O -5.516 1.790 2.906; H -4.865 1.283 2.374; H -6.221 1.153 3.094"}], "run_times": ["a search by a learned potential (OrbMol-v2, with a cheap continuum), with single points by B3LYP-D4 in C-PCM water in PySCF, 13 runs (6 to 28 atoms): 62 to 1,111 s each on 16 vCPUs (AMD EPYC).", "relaxation of the likeliest forms by B3LYP-D4 in C-PCM water, in PySCF, 31 runs (19 to 25 atoms): 295 to 5,761 s each on 16 vCPUs (AMD EPYC, Intel Xeon).", "a search by a learned potential (OrbMol-v2, with a cheap continuum), with single points and forces by B3LYP-D4 in C-PCM water in PySCF, 12 runs (22 to 25 atoms): 660 to 2,130 s each on 16 vCPUs (AMD EPYC, Intel Xeon).", "a search by a learned potential (OrbMol-v2, with a cheap continuum), with single points by B3LYP-D4 in C-PCM water in PySCF, 2 runs (3 to 6 atoms): 18 to 52 s each on 8 vCPUs (AMD EPYC).", "relaxation of the likeliest forms by B3LYP-D4 in C-PCM water, in PySCF, 3 runs (3 to 6 atoms): 17 to 34 s each on 4 vCPUs (AMD EPYC).", "vibrations by B3LYP-D4 in C-PCM water, in PySCF, 3 runs (3 to 6 atoms): 5 to 48 s each on 4 vCPUs (AMD EPYC, Intel Xeon).", "def2-TZVPD single points in PySCF, in four functionals in SMD water, and in ωB97M-V also in C-PCM and a vacuum, 24 runs (3 to 22 atoms): 11 to 1,967 s each on 4 vCPUs (AMD EPYC, Intel Xeon).", "vibrations by B3LYP-D4 in C-PCM water, in PySCF, 7 runs (19 to 22 atoms): 544 to 1,043 s each on 16 vCPUs (AMD EPYC, Intel Xeon).", "a search of outer waters by a learned potential (OrbMol-v2, with a cheap continuum), 8 runs (42 to 55 atoms): 415 to 1,458 s each on 32 vCPUs (AMD EPYC, Intel Xeon).", "relaxation with outer waters by B3LYP-D4 in C-PCM water, in PySCF, 6 runs (55 atoms): 1,115 to 4,051 s each on 32 vCPUs (AMD EPYC, Intel Xeon).", "vibrations with outer waters by B3LYP-D4 in C-PCM water, in PySCF, 20 runs (42 to 55 atoms): 1,069 to 3,567 s each on 32 vCPUs (AMD EPYC, Intel Xeon).", "def2-TZVPD single points in PySCF, in three functionals in SMD water, 4 runs (55 atoms): 926 to 1,644 s each on 32 vCPUs (AMD EPYC, Intel Xeon).", "relaxation with outer waters by B3LYP-D4 in C-PCM water, in PySCF, 4 runs (42 atoms): 591 to 2,362 s each on 16 vCPUs (AMD EPYC, Intel Xeon).", "def2-TZVPD single points in PySCF, in three functionals in SMD water, 4 runs (42 atoms): 517 to 714 s each on 16 vCPUs (AMD EPYC).", "a search by a learned potential (OrbMol-v2, with a cheap continuum and a closed-shell stand-in for the centre), with single points by B3LYP-D4 in C-PCM water in PySCF, 4 runs (25 atoms): 837 to 1,150 s each on 16 vCPUs (AMD EPYC, Intel Xeon).", "a search by a learned potential (OrbMol-v2, with a cheap continuum and a closed-shell stand-in for the centre), with single points and forces by B3LYP-D4 in C-PCM water in PySCF, 8 runs (25 atoms): 1,423 to 2,792 s each on 16 vCPUs (AMD EPYC, Intel Xeon).", "def2-TZVPD single points in PySCF, in four functionals in SMD water, and in ωB97M-V also in C-PCM and a vacuum, 31 runs (19 to 22 atoms): 638 to 1,438 s each on 8 vCPUs (AMD EPYC, Intel Xeon).", "a search of outer waters by a learned potential (OrbMol-v2, with a cheap continuum), with a closed-shell stand-in for the centre, 2 runs (55 atoms): 1,288 to 1,673 s each on 32 vCPUs (AMD EPYC)."]}